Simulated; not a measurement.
{"formula": "Ba2HfMoO6", "space_group": "I4/mmm", "property": "band gap and magnetic moments under pressure", "method": {"name": "r²SCAN+U (U = 2.7 eV on Mo), from cells of slightly less and more volume with the shape and atoms relaxed, at 0 K", "program": "dft", "known_error": "In our tests of r²SCAN on nine mostly stiff crystals without moments, the gap's dE/d ln V was on average 1.0 eV from the measured one and its dE/dP 7 meV per GPa, though a soft crystal's error per GPa can be many times that, and those tests say nothing of a magnet's slopes."}, "notes": ["The slopes leave out spin–orbit coupling, which can change them.", "The remaining notes are on the crystal's structure and ground state.", "The gap in r²SCAN+U may be too narrow, but a U on Mo or W can also open a gap in a crystal that is really a metal.", "r²SCAN+U can choose the wrong magnetic order, or give one to a crystal that really has none."], "structure": {"cell": {"a": 5.805, "c": 8.376}, "sites": [["Ba", "4d", 0, 0.5, 0.25], ["Hf", "2a", 0, 0, 0], ["Mo", "2b", 0, 0, 0.5], ["O", "4e", 0, 0, 0.2477], ["O", "8h", 0.2542, 0.2542, 0]], "relaxed_in": "r²SCAN+U (U = 2.7 eV on Mo)", "starting_structure": "a calculated one from the Alexandria database"}, "values": {"gap_slope_with_pressure_meV_per_GPa": -12.1, "gap_slope_with_log_volume_eV": 2.08, "least_direct_gap_slope_with_log_volume_eV": 1.73, "log_moment_slope_with_log_volume": 0.35, "hydrostatic_bulk_modulus_GPa": 172}, "ground_state": {"method": "r²SCAN+U", "program": "dft", "energy_above_hull_meV_per_atom": 7, "band_gap_eV": 0.8, "band_gap_with_spin_orbit_eV": 0.79, "magnetic_order": "antiferromagnetic"}, "notes_on_the_results": {"notes": ["With 2% less and more volume (steps of 0.02 in ln V), and the shape and atoms relaxed, in the same magnetic order, the pressure changes by +3.60 and −3.29 GPa, which is a bulk modulus of 172 GPa. Each 1% of volume changes a by 0.32% and c by 0.37%.", "The r²SCAN+U gap changes by −43 meV when squeezed and by +40 meV when stretched, so dE/d ln V is 2.08 eV and dE/dP is −12.1 meV per GPa.", "The least direct gap changes by −36 meV when squeezed and by +33 meV when stretched, so its dE/d ln V is 1.73 eV and its dE/dP is −10.0 meV per GPa.", "The integral of the spin density's size, which is 0.21 μB per atom, changes by −0.71% when squeezed and by +0.70% when stretched, so d ln m/d ln V is 0.35."]}, "run_times": {"this_property": ["r²SCAN+U relaxation in a fixed cell, 5 runs (20 atoms, 150 k-points, spin-polarised): from 16 s (1 step) to 22 s (3 steps) on 16 vCPUs (AMD EPYC), summing to 97 s.", "r²SCAN+U single point with band energies, 3 runs (20 atoms, 150 k-points, bands at 17 k-points, spin-polarised): 13 to 15 s each on 16 vCPUs (AMD EPYC), summing to 43 s.", "Together these used 37 vCPU-minutes."]}}